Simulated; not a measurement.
{"formula": "Ti2MnRh2CuAl2", "space_group": "P-4m2", "property": "orbital make-up of the electronic states", "method": {"name": "r²SCAN, with Löwdin's projections of the states", "program": "our DFT code", "known_error": "In our tests on 61 crystals, our DFT code and VASP agreed within 0.05 eV on a centre and 1 point on a share nine times in ten, but another choice of orbitals often changes a share by 10 to 60% of itself, and typically moves a centre by 0.1 eV, or by 0.3 for an early metal's d and 0.7 for a metal's p."}, "notes": ["Our DFT code projects the states on free atoms' orbitals, made orthogonal by Löwdin's method, and our own script averages over energy, so counts and shares are approximate.", "A shell's centre is the mean energy of the middle 80% of its filled states, over all its element's atoms, and its marks are the means around their 10% and 90% points. Its count includes its share of the bonds, so a formally empty shell has one too.", "Energies are from the Fermi level, and states are counted down to −12 eV, or −17 for Ti 3d and Al 3p. A shell may have gaps between its marks, so its centre is a mean and needn't be a level. Weight in a distant band can pull a mark far out, and the centre too.", "Densities of states are of both spins, and are converged to about 5%, except beside narrow peaks and in dips. Those at the Fermi level are averaged over about 0.1 eV, so beside a steep edge they take in its tail.", "The rest of the states lies in shells that aren't named, such as most elements' outer s, or in no orbital, as between the atoms. Most metals' empty p shells aren't projected on, so their neighbours' counts and shares take in part of that weight."], "structure": {"cell": {"a": 4.218, "c": 6.058}, "sites": [["Ti", "2g", 0, 0.5, 0.2383], ["Mn", "1a", 0, 0, 0], ["Rh", "1b", 0.5, 0.5, 0], ["Rh", "1d", 0, 0, 0.5], ["Cu", "1c", 0.5, 0.5, 0.5], ["Al", "2g", 0, 0.5, 0.7526]], "relaxed_in": "r²SCAN", "starting_structure": "a calculated one from the Open Quantum Materials Database"}, "values": {"filled_shells": {"Ti 3d": {"electrons_per_atom": 2.8, "centre_eV": -2.37, "lower_mark_eV": -5.1, "upper_mark_eV": -0.6}, "Mn 3d": {"electrons_per_atom": 6.1, "centre_eV": -1.24, "lower_mark_eV": -3.3, "upper_mark_eV": -0.5}, "Rh 4d": {"electrons_per_atom": 8.4, "centre_eV": -3.38, "lower_mark_eV": -5.0, "upper_mark_eV": -1.7}, "Cu 3d": {"electrons_per_atom": 9.7, "centre_eV": -3.69, "lower_mark_eV": -4.6, "upper_mark_eV": -2.5}, "Al 3p": {"electrons_per_atom": 2.5, "centre_eV": -3.39, "lower_mark_eV": -5.9, "upper_mark_eV": -0.8}}, "states_at_the_fermi_level_per_eV_per_atom": 0.31, "mean_states_per_eV_per_atom_in_ranges_from_the_fermi_level": {"−1.5 to 0 eV": 0.83, "−0.3 to 0 eV": 0.33, "0 to 0.3 eV": 0.31, "0 to 1.5 eV": 0.59}, "shares_at_the_fermi_level_percent": {"Ti 3d": 31, "Rh 4d": 20, "Mn 3d": 17, "Al 3p": 16, "Cu 3d": 6, "the rest": 11}, "states_at_the_fermi_level_per_eV_per_atom_of_its_element": {"Ti 3d": 0.37, "Mn 3d": 0.41, "Rh 4d": 0.25, "Cu 3d": 0.14, "Al 3p": 0.19}}, "ground_state": {"method": "r²SCAN", "program": "our DFT code", "energy_above_hull_meV_per_atom": 0, "magnetic_order": "none"}, "notes_on_the_results": {"notes": ["Within 1.5 eV of the Fermi level the density of states, per eV and atom and averaged over about 0.1 eV, is highest (1.33) at the upper end of that range. Within 1.5 eV of the Fermi level it is lowest (0.24) at +0.75 eV."]}, "run_times": {"this_property": ["Our DFT code, r²SCAN single point with density of states (8 atoms, 486 k-points, 2,816-point k-mesh for the density of states): 23 s on 16 vCPUs (AMD EPYC)."]}}